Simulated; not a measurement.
{"molecule": "CH2NHMe", "what": "The cross section and rate for the ionisation of methylaminomethyl radical by electrons, with its polarisability, in the gas", "formula": "C2H6N", "smiles": "[CH2]NC", "about": "Each species is calculated as one molecule in vacuum, in its lowest form found. Molecules are chosen to fill series, and some have never been made.", "series": ["The ions of the methyl radicals CH2X, in the gas"], "method": {"structure": "The lowest form found of the neutral, a doublet, from starts that the learned potential OrbMol-v2 proposed. It was relaxed in ωB97X-D3(BJ), in PySCF.", "cross_section": "The binary-encounter-Bethe (BEB) model of Kim and Rudd (Phys. Rev. A 50, 3954), a formula with no fitted constant, on the binding and kinetic energies of Hartree–Fock orbitals from PySCF 2.15.1. Those are in def2-TZVP. The level with the largest share (99%) of the orbital that ωB97X-D3(BJ)'s ion lacks is moved to ωB97M-V's vertical ionisation energy, as is any that lies above that, and the others keep Hartree–Fock's energies, which are often too deep. The rates depend strongly on those levels, so they're rougher than the peak. It's the total over all the ions that a collision gives, but leaves out excitation followed by autoionisation. Orbitals of like energies are listed together.", "on_G₀W₀'s_levels": "The same sum, on ωB97X-D3(BJ)'s orbitals in that basis, with their binding energies from PySCF's G₀W₀ (density-fitted, by analytic continuation), and with no level moved. Each estimates a band of the photoelectron spectrum, without spin–orbit coupling, though beyond about 20 eV a real band often breaks up into satellites. Levels that DFT puts deeper than 40 eV only keep DFT's energies, and are marked so. A level's make-up is Löwdin's, in the free atoms' orbitals. Each spin has levels of its own, which only roughly stand for the ion's multiplets.", "dipole_and_polarisability": "ωB97M-V without its VV10 term, in PySCF, with all electrons in x2c-TZVPPall and diffuse functions. The polarisability is the electronic part alone, from the dipole in small static fields."}, "checks_against_measurements": ["On 13 measured peak cross sections of main-group molecules (etchants, CO2 and halides of Si, Ga, Ge and Sn), BEB on Hartree–Fock's levels is off by a mean of 1.54 Å² (20.6%), and it misses the limits that were set beforehand (20% in values, 50% in their differences, and 85% of those with the right sign). Its mean signed error is -9.8%, and its largest is 3.71 Å². Its differences between related molecules are 38% off, and 10 of the 11 that are clearly not zero have the right sign. On those 13, BEB on G₀W₀'s levels is off by 22.7%, and misses the limits too. On 7 more (alcohols, oxides of nitrogen and C2H2), which are too few to judge, the two are off by 12.5% and 20.6%, or 16.1% and 19.5% with a rough value for SiMe4.", "The rates, and the cross sections away from the peak, aren't checked.", "On 240 measured photoelectron bands up to 20 eV, of 50 small closed-shell molecules with no metal (matched in order), G₀W₀ is off by a mean of 0.24 eV (1.6%) and at most 1.0 eV, which passes the limit of 3% that was set beforehand. On 58 measured first bands of closed shells, many with heavy atoms, G₀W₀ is off by a mean of 0.15 eV (1.3%) and at most 0.5 eV, which passes the limit of 3% that was set beforehand. Radicals' aren't checked.", "On 16 measured polarisabilities (of hydrides, halides, three metallocenes and OsO4), ωB97M-V is off by a mean of 0.31 Å³ (3.6%), which passes the limit of 6% that was set beforehand, as do its trends. It had no case like this one, so this counts as unchecked."], "vertical_ionisation_energy_eV": {"ωB97M-V": 6.58, "PBE0-D3(BJ)": 6.71, "r²SCAN-D4": 6.72, "B2GP-PLYP-D3(BJ)": 6.54, "CCSD(T)": 6.46}, "Hartree–Fock_orbitals_[binding_eV,kinetic_eV,electrons]": [[7.7, 40.9, 1, "moved to the ionisation energy"], [10.6, 38.8, 1], [12.9, 35.1, 1], [14.3, 32.6, 3], [14.5, 32.1, 1], [15.9, 29.3, 1], [16.4, 33.1, 2], [16.8, 32.7, 1], [18.3, 32.1, 2], [22.0, 36.5, 1], [23.2, 38.1, 1], [25.4, 38.4, 1], [26.0, 38.8, 1], [33.0, 48.8, 2], [305.8, 435.9, 4], [423.3, 601.8, 2]], "BEB_cross_section_Å²": {"8 eV": 0.215, "10 eV": 0.506, "12 eV": 0.817, "15 eV": 1.38, "20 eV": 2.9, "30 eV": 5.38, "50 eV": 7.53, "70 eV": 8.02, "100 eV": 7.83, "200 eV": 6.24, "500 eV": 3.66, "1000 eV": 2.22}, "its_peak": {"eV": 76, "Å²": 8.03}, "BEB_rate_coefficient_for_Maxwellian_electrons_m³_per_s": {"kT = 2 eV": {"value": 5.8e-16, "with_the_methods'_highest_and_lowest_ionisation_energies": [5.3e-16, 6.3e-16]}, "kT = 3 eV": {"value": 2.7e-15, "with_the_methods'_highest_and_lowest_ionisation_energies": [2.6e-15, 2.9e-15]}, "kT = 5 eV": {"value": 1.3e-14, "with_the_methods'_highest_and_lowest_ionisation_energies": [1.2e-14, 1.3e-14]}, "kT = 10 eV": {"value": 5.7e-14, "with_the_methods'_highest_and_lowest_ionisation_energies": [5.6e-14, 5.8e-14]}}, "on_G₀W₀'s_levels": {"G₀W₀_levels_[binding_eV,kinetic_eV,electrons,make-up]": [[6.7, 40.4, 1, "61% C 2p, 30% N 2p"], [10.3, 38.9, 1, "58% N 2p, 27% C 2p"], [11.7, 37.3, 1, "41% C 2p, 40% N 2p"], [13.6, 32.7, 2, "48% C 2p, 38% H 1s"], [13.9, 32.8, 2, "48% C 2p, 38% H 1s"], [15.2, 31.1, 2, "51% C 2p, 24% H 1s"], [15.7, 34.0, 2, "48% C 2p, 24% N 2p"], [17.2, 33.3, 2, "35% C 2p, 29% N 2p"], [20.3, 37.9, 1, "32% H 1s, 25% C 2s"], [20.9, 38.6, 1, "33% H 1s, 27% C 2s"], [23.0, 39.8, 2, "45% C 2s, 29% H 1s"], [28.7, 49.9, 2, "48% N 2s, 21% C 2s"], [279.8, 435.5, 4, "99% C 1s", "DFT's"], [392.4, 601.4, 2, "100% N 1s", "DFT's"]], "BEB_cross_section_Å²": {"8 eV": 0.195, "10 eV": 0.482, "12 eV": 0.824, "15 eV": 1.53, "20 eV": 3.29, "30 eV": 6.0, "50 eV": 8.25, "70 eV": 8.72, "100 eV": 8.47, "200 eV": 6.7, "500 eV": 3.92, "1000 eV": 2.37}, "its_peak": {"eV": 74, "Å²": 8.73}, "BEB_rate_coefficient_for_Maxwellian_electrons_m³_per_s": {"kT = 2 eV": 5.7e-16, "kT = 3 eV": 2.9e-15, "kT = 5 eV": 1.4e-14, "kT = 10 eV": 6.3e-14}, "agreement": "Its first level, at 6.68 eV, is 1% above ωB97M-V's vertical ionisation energy. Its peak is 9% above that on Hartree–Fock's levels, and its rate at kT = 3 eV is 5% above theirs."}, "in_ωB97M-V": {"dipole_moment_D": 1.28, "mean_polarisability_Å³": 6.07}, "atoms_in_ωB97X-D3(BJ)_Å": "C 0.000 0.000 0.000; N -1.280 0.041 0.522; C -2.369 0.451 -0.342; H 0.256 0.773 -0.715; H 0.776 -0.407 0.636; H -1.508 -0.728 1.134; H -2.541 -0.247 -1.172; H -2.138 1.432 -0.765; H -3.288 0.543 0.241", "run_times": ["ωB97X-D3(BJ) relaxations of a neutral species, with its vibrations, and its single points in four functionals and with spin–orbit coupling, and its ions at that structure, its Hartree–Fock orbitals and its dipole in small fields, in PySCF (9 atoms): 250 s on 4 vCPUs (AMD EPYC).", "ωB97X-D3(BJ) single points of a neutral and its cation, with the neutral's Hartree–Fock orbitals and G0W0 levels, in PySCF (9 atoms): 17 s on 4 vCPUs (AMD EPYC)."]}